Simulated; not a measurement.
{"formula": "TiSn2O4", "space_group": "P4_2/mbc", "property": "point defect", "of": {"defect": "Al on Ti's site"}, "method": {"name": "HSE06 supercell at one k-point, with the atoms held where r²SCAN left them after a search in PBEsol, and corrected for its size", "program": "VASP 6.6.1, with our DFT code for the band gap and the permittivities, and pydefect 0.10.1 for the correction", "known_error": "Only two deep acceptors' levels were checked, which were 0.06 and 0.13 eV deeper than measured; it binds localised holes less deeply than our study in r²SCAN, by up to 2 eV in the widest gaps."}, "notes": ["Charges from +1 to −1 were calculated, in a supercell of 56 atoms whose images lie 10.4 Å apart. There, at one mean-value k-point, away from Γ, VASP relaxed seven defect structures with PBEsol, and then, with r²SCAN, the best at each charge that the defect held. A relaxation stops, often at its first step in the second functional, once it is predicted to gain under 4 meV more in the first or 8 meV in the second, and that gain is counted. One that runs out of steps may have up to 50 meV left. The size correction (after Kumagai and Oba) uses a static permittivity of 22 to over 200 by axis.", "Only the nearest neighbours are listed, so longer bonds may be left out.", "The remaining notes are on the crystal's structure and ground state.", "The gap in r²SCAN is typically 20 to 30% too narrow, by our tests."], "caution": "Some of these results are doubtful; see the notes after them.", "values": {"host_band_gap_eV": 1.96, "stable_charges": [0, -1], "further_charges_may_be_stable": true, "transition_levels": [{"charges": "0/-1", "above_valence_band_eV": null, "below_conduction_band_eV": null}]}, "structure": {"cell": {"a": 8.535, "c": 5.922}, "sites": [["Ti", "4d", 0, 0.5, 0.25], ["Sn", "8h", 0.148, 0.1633, 0], ["O", "8g", 0.3366, 0.8366, 0.25], ["O", "8h", 0.0979, 0.6191, 0]], "relaxed_in": "r²SCAN", "starting_structure": "a calculated one from the Materials Project"}, "ground_state": {"method": "r²SCAN", "program": "our DFT code", "energy_above_hull_meV_per_atom": 23, "magnetic_order": "none"}, "notes_on_the_results": {"notes": ["VASP then ran HSE06 on two of the defect's structures and on the perfect cell, with the atoms held. Those are the states that were stable in r²SCAN or might become so, and the hybrid hasn't tested any other charge. The valence-band top is the perfect cell's highest level, moved by r²SCAN's step from its k-point to the true top, and the gap of 2.0 eV is HSE06's by our DFT code. These values leave out spin–orbit coupling, which hardly changes the ground state's gap.", "A carrier is widely spread in the hybrid. In so small a cell its exchange with itself and the size correction then make its level too deep, so that isn't settled. In our tests such acceptors came out 0.15 to 0.35 eV deeper than measured.", "As the Fermi level rises through the gap, the defect's charge goes from 0 to −1. (0/−1) isn't settled, and came out 0.15 eV above the valence-band top and 1.81 eV below the conduction-band bottom. No positive state was found to be stable in the gap (but no starting structure put a second hole into the first one's distortion).", "Counting from the valence-band top, the study from r²SCAN's energies, in the same gap, has (0/−1) at 0.27 eV. That study's energy at a charge of 0 isn't plain r²SCAN's, whose self-interaction tends to spread a carrier. The trapped hole's energy is taken from its orbital, as calculated in the same structure without that carrier.", "At a charge of −1, it has 6 O at 1.91 to 1.97 Å, where Ti had 6 O at 1.98 Å. At a charge of 0, with one unpaired electron and 44% of the atoms' spin on two Sn, it has 6 O at 1.91 to 1.96 Å, where Ti had 6 O at 1.98 Å.", "At a charge of 0 a carrier has a wide orbital, which in so small a cell gains up to 0.15 eV too much by exchange with itself, so it may be bound that much less."]}, "run_times": {"this_property": ["Our DFT code, r²SCAN single point (28 atoms, 24 k-points): 16 s on 4 vCPUs (Intel Xeon 6975P-C).", "Our DFT code, HSE06 single point with band energies (28 atoms, 54 k-points, bands at 1 k-point): 4.2 min on 16 vCPUs (AMD EPYC).", "Our DFT code, r²SCAN single point with band energies (28 atoms, 54 k-points, bands at 4 k-points): 20 s on 4 vCPUs (AMD EPYC).", "Our DFT code, r²SCAN DFPT Γ-point phonons, permittivity and Born charges with their ground state (28 atoms, 54 k-points, further k-points of its own for the field's response): 3.7 min on 16 vCPUs (AMD EPYC).", "Our DFT code, r²SCAN DFPT Γ-point phonons with their ground state (28 atoms, 192 k-points): 12 min on 16 vCPUs (Intel Xeon).", "pydefect, finite-size charge corrections, 11 runs: 2 to 3 s each on 4 vCPUs (AMD EPYC), summing to 29 s.", "Its runs, timed or not, include those on the perfect crystal, and the semilocal search for the defect's structures."]}}